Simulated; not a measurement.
{"formula": "LiScNiSn", "space_group": "F-43m", "property": "relaxed structure and formation energy", "method": {"name": "r²SCAN", "program": "dft", "known_error": "On alloys and other crystals with few anions or none in our tests, it missed measured formation enthalpies by 0.05 eV per atom and volumes by 1.5% on average. Its competing phases and elements may have used any of our builds. Put on one zero, their energies agreed within 0.13 meV per atom in nine of ten, but about one magnetic run in fifty ended in another state."}, "notes": ["A learned potential took the relaxation's first steps, and DFT finished it. No distortion of lower symmetry was looked for, except any that an order of spins or orbitals brings, so the crystal may be unstable against one.", "The values with spin–orbit coupling rest on a further run, with no atom moved. All the others leave it out.", "The hull is built from a list of measured and predicted phases of these elements, in the same method. Most of those were relaxed by a learned potential and then loosely by DFT, which in a few left the potential's cell as it was.", "In our tests the cohesive energies of 22 transition metals missed by 0.4 eV per atom on average, and a compound carries its elements' errors in proportion.", "Our list of phases has no other structure of this formula, so none was compared.", "In an intermetallic compound, boride, carbide or silicide of a transition metal, the gap in r²SCAN can be too wide as well as too narrow."], "caution": "Some of these results are doubtful; see the notes after them.", "structure": {"cell": {"a": 6.289}, "sites": [["Li", "4a", 0, 0, 0], ["Sc", "4c", 0.25, 0.25, 0.25], ["Ni", "4b", 0.5, 0.5, 0.5], ["Sn", "4d", 0.75, 0.75, 0.75]], "relaxed_in": "r²SCAN", "before_relaxation": {"source": "a calculated one from the Open Quantum Materials Database", "space_group": "F-43m", "cell": {"a": 6.319}, "sites": [["Li", "4a", 0, 0, 0], ["Sc", "4c", 0.25, 0.25, 0.25], ["Ni", "4b", 0.5, 0.5, 0.5], ["Sn", "4d", 0.75, 0.75, 0.75]]}}, "values": {"formation_energy_eV_per_atom": -0.626, "energy_above_hull_meV_per_atom": 0, "cohesive_energy_eV_per_atom": 4.01, "band_gap_eV": 0.54, "gap_is_direct": false, "least_direct_gap_eV": 1.0, "density_g_per_cm3": 6.12, "volume_Å3_per_atom": 15.54, "magnetic_order": "none", "formation_energy_with_spin_orbit_eV_per_atom": -0.626, "band_gap_with_spin_orbit_eV": 0.54, "least_direct_gap_with_spin_orbit_eV": 0.98, "dimensions_of_bonding": 3, "is_polar": false, "nearest_neighbours_Å": {"Li–Sc": 2.72, "Li–Sn": 2.72, "Sc–Ni": 2.72}, "neighbours": {"Li": "4 Sc at 2.72 Å, 4 Sn at 2.72 Å and 6 Ni at 3.14 Å", "Sc": "4 Ni at 2.72 Å, 4 Li at 2.72 Å and 6 Sn at 3.14 Å", "Ni": "4 Sc at 2.72 Å, 4 Sn at 2.72 Å and 6 Li at 3.14 Å", "Sn": "4 Li at 2.72 Å, 4 Ni at 2.72 Å and 6 Sc at 3.14 Å"}, "lowest_mixture_of_other_formulas": [{"formula": "Sc3Ni4Sn3", "space_group": "P3m1", "share_of_atoms": 0.357, "formation_energy_eV_per_atom": -0.634, "structure_is_from": "our own calculations"}, {"formula": "LiScSn", "space_group": "P6_3/mmc", "share_of_atoms": 0.268, "formation_energy_eV_per_atom": -0.644, "structure_is_by_analogy": true}, {"formula": "Li3Sn", "space_group": "R-3m", "share_of_atoms": 0.214, "formation_energy_eV_per_atom": -0.432, "structure_is_from": "our own calculations"}, {"formula": "ScNi2", "space_group": "Fd-3m", "share_of_atoms": 0.161, "formation_energy_eV_per_atom": -0.488, "structure_is_from": "the Materials Project"}], "energy_above_that_mixture_meV_per_atom": -56}, "notes_on_the_results": {"notes": ["With a gap as narrow as this crystal's, r²SCAN can put the wrong valley lowest, as it does in Ge.", "The formation energy is relative to bcc Li, hcp Sc (ferromagnetic in r²SCAN, unlike the real metal; the moments lower that metal by about 40 meV per Sc atom), ferromagnetic fcc Ni and grey Sn.", "The relaxed crystal is itself among the listed phases, one from OQMD.", "No moments survive from a start with parallel spins.", "The band gap is indirect, from a point near k = (0.22, 0.22, 0) to a point near k = (0.78, 0, 0). The least direct gap lies at a point near k = (0.28, 0.26, 0). Here k is in the reciprocal axes of the conventional cell."]}, "run_times": {"relaxation_and_ground_state": ["The learned potential PET-OMat, first guess at the structure, which DFT may not use (4 atoms): 9 s on 4 vCPUs (AMD EPYC).", "r²SCAN single point, 4 runs (4 atoms): from 4 s (9×9×9 k-mesh) to 6 s (864 k-points) on 4 vCPUs (AMD EPYC), summing to 19 s.", "r²SCAN relaxation (4 atoms, 7×7×7 k-mesh, 4 steps): 6 s on 4 vCPUs (AMD EPYC).", "r²SCAN single point with band energies, 4 runs (4 atoms, 7×7×7 k-mesh): from 5 s (bands at 25 k-points) to 6 s (bands at 33 k-points) on 4 vCPUs (AMD EPYC), summing to 22 s.", "r²SCAN+SOC single point with band energies (4 atoms, 6×6×6 k-mesh, bands at 10 k-points): 6 s on 4 vCPUs (AMD EPYC).", "Together these used 4.1 vCPU-minutes."]}}